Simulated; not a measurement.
{"film": "amorphous In–Ga–Zn oxide (In:Ga:Zn = 1:1:2)", "defect": "an oxygen vacancy", "method": "Plane-wave PAW DFT in VASP 6.6.1, with the potentials In_d, Ga_d_GW, Zn, O and H, at 450 eV, in a periodic amorphous cell of about 72 metal atoms, made self-consistent at the one k-point (¼, ¼, ¼). Each run begins with a rough one in PBEsol, which in a charged cell gives a BRMIX warning, as it starts from neutral atoms. Every run is a single point at a structure that r²SCAN relaxed in our DFT code, in a cell that a learned potential had quenched. A defect's structure is a minimum from a search about one site. It needn't be the lowest there, nor its charge the stable one. The cell has one defect for about 100 O, and a uniform background cancels any charge. Its O are matched to the perfect film's by the least movement, which also names any vacant site, and a distance from the defect is from the nearest of that site and its H. r²SCAN and LAK are meta-GGAs, and HSE06 is a screened hybrid. A hyperfine coupling, as ESR or ENDOR sees it, is between the cell's one unpaired electron and a nucleus, with the atoms at rest, scalar relativity and no spin–orbit coupling. It has an isotropic (Fermi contact) part and a dipolar one, and its principal values include both. The core's polarisation is included for O, and left out for the metals. The nuclear g-factors are 5.586 for ¹H, −0.758 for ¹⁷O, 1.231 for ¹¹⁵In, 1.344 for ⁶⁹Ga and 0.350 for ⁶⁷Zn, from PySCF's table. An atom's spin is that within its own sphere, so the atoms' spins add up to less than one, and H's small sphere holds only about 37% of a neutral H atom's. The spread is the share of the atoms over which the spin lies, by the participation ratio of their spins' sizes. The pattern's standard deviation is that in field of all the ESR lines together, resolved splittings included, from the couplings of all the cell's In, Ga and H, taken as those isotopes, over all directions, at a g of 2 and in a much greater field. It isn't one line's width, and where one nucleus gives most of it, ESR may see separate lines. In, Ga and Zn count as bonded to O within 2.65, 2.35 and 2.5 Å, and to H within 2.45, 2.2 and 2.25, and H to O within 1.3.", "film's_making": "The film is modelled by 8 cubic, periodic and stoichiometric cells of 162 atoms, with no surface and no hydrogen of their own. A learned potential cooled each from a melt, at 30 K/ps from 1,900 to 700 K, at no pressure. Most compositions were cooled more slowly, but those like this one then tend to crystallise. r²SCAN relaxed the cells to zero pressure, though a cube keeps a shear stress of about 1 GPa, and aged them: it put a vacancy (neutral, and +2) or a proton at each O, or a hydride beside each metal atom, relaxed, undid that and relaxed again, and kept any form that was over 0.04 eV lower with no O–O or metal–metal bond. A wider search can still find lower ones. A sputtered or ALD film isn't made so, and its structure may differ.", "known_errors": "Such a form is almost never the stable one, and many sites have none. Of about 2,100, 99% lay over the mean of the two neighbouring charges in HSE06, and a neutral H atom by 1.7 to 3.2 eV. In eight small radicals in r²SCAN, each element's largest principal values were on average within 3% of those of PySCF with all electrons. In another, whose spin lies in a p orbital of O, r²SCAN's isotropic part there was 50% too large, and HSE06's 4%. At a Zn with spin in its d shell, the core's term that is left out can exceed the isotropic coupling. In six defects' cells in r²SCAN, four k-points moved the largest isotropic coupling by at most 3%, though in three the gap closed, so a larger cell, which wasn't tried, might not hold the electron so. LAK's and HSE06's values are at r²SCAN's structure, and would differ at their own. No second code has repeated a film.", "lab_check": "Against the largest principal values at ten nuclei, of interstitial Zn in ZnSe, H in CaF₂, muonium in MgO and the radicals ZnH, GaO and InO, HSE06's median miss was 5%, with eight within 30%, which passes our bars of 15% and three quarters. r²SCAN's was 5%, and LAK's 6%. But the only Ga and In among them, in GaO and InO, were 46 and 68% too small in HSE06, 30 and 44% in r²SCAN, and 10 and 12% in LAK. We found no measured coupling of a vacancy, or in a film.", "series": "Hyperfine couplings: oxygen vacancies in amorphous In–Ga–Zn oxide (In:Ga:Zn = 1:1:2)", "cell": {"name": "cell 6, site 122", "atoms_with_no_defect": "In18 Ga18 Zn36 O90", "side_Å": 12.8, "film's_density_g/cm³": 5.67}, "charge": "+1", "metals_about_the_vacant_site_in_the_perfect_film": "In2Zn2", "atoms_within_4_Å_of_the_defect_or_described_below,_by_their_numbers_in_this_cell,_xyz_in_Å": "the vacant site: 0.00 0.00 0.00; Zn 51: -1.55 1.02 -0.64; In 8: 1.15 1.46 1.00; In 5: -0.84 -0.96 1.92; Zn 37: 1.47 -1.91 -0.06; O 75: 2.45 -0.15 0.00; O 80: -2.46 0.07 0.88; O 118: 1.12 -0.34 2.50; O 100: -0.01 -2.65 1.16; O 87: -2.17 -0.20 -1.97; In 12: -0.91 -1.76 -2.48; O 96: 0.63 -2.82 -1.52; O 103: -1.40 2.80 -1.07; O 94: -0.48 2.05 2.55; O 114: -2.11 -2.80 -0.79; Zn 68: -3.31 -1.56 0.01; O 128: 1.90 3.31 0.23; In 3: 3.30 -0.84 1.92; In 17: -1.50 1.03 4.14", "about_this_form": ["A wider search in r²SCAN has since found a lower form at this site and charge."], "electrons": "one more than O²⁻, OH⁻, H⁻ and H₂ need", "spin's_spread": {"r²SCAN": 0.084, "LAK": 0.076, "HSE06": 0.066}, "atom_with_the_most_spin_in_its_sphere": {"r²SCAN": "In 8", "LAK": "In 8", "HSE06": "In 8"}, "nuclei,_which_are_any_H_and_the_atoms_with_the_most_spin_or_contact_density": [{"nucleus": "¹¹⁵In of atom 8", "neighbours": "O at 2.13, 2.14, 2.30, 2.33 and 2.35 Å; nearest metal Zn at 2.92 Å", "from_the_defect_Å": 2.11, "in_the_perfect_film": "O at 2.12, 2.13, 2.15, 2.21, 2.34 and 2.35 Å; nearest metal Zn at 2.96 Å", "moved_from_there_Å": 0.18, "spin_in_s,_p_and_d": {"r²SCAN": "0.075 0.047 0.004", "LAK": "0.081 0.053 0.002", "HSE06": "0.091 0.049 0.005"}, "isotropic_coupling_MHz": {"r²SCAN": 2286, "LAK": 2257, "HSE06": 2561}, "principal_values_MHz": {"r²SCAN": [2234, 2236, 2389], "LAK": [2198, 2201, 2373], "HSE06": [2503, 2504, 2677]}}, {"nucleus": "¹⁷O of atom 103", "neighbours_(and_how_many_O_each_metal_has)": "Zn at 1.84 Å (3 O), Zn at 1.97 Å (4 O), Zn at 1.98 Å (5 O)", "from_the_defect_Å": 3.31, "in_the_perfect_film": "Zn at 1.89 Å (4 O), Zn at 2.04 Å (5 O), Zn at 2.09 Å (4 O), Zn at 2.10 Å (4 O)", "moved_from_there_Å": 0.25, "spin_in_s,_p_and_d": {"r²SCAN": "0.003 0.052 0.000", "LAK": "0.003 0.056 0.000", "HSE06": "0.003 0.046 0.000"}, "isotropic_coupling_MHz": {"r²SCAN": -26.3, "LAK": -29.8, "HSE06": -24.7}, "principal_values_MHz": {"r²SCAN": [-16.3, -16.6, -46.0], "LAK": [-19.8, -20.2, -49.5], "HSE06": [-15.6, -15.7, -42.8]}}, {"nucleus": "¹⁷O of atom 118", "neighbours_(and_how_many_O_each_metal_has)": "In at 2.13 Å (4 O), In at 2.28 Å (6 O), In at 2.31 Å (6 O), In at 2.35 Å (5 O)", "from_the_defect_Å": 2.76, "in_the_perfect_film": "In at 2.21 Å (6 O), In at 2.21 Å (5 O), In at 2.27 Å (6 O), In at 2.34 Å (6 O)", "moved_from_there_Å": 0.12, "spin_in_s,_p_and_d": {"r²SCAN": "0.006 0.047 0.000", "LAK": "0.006 0.047 0.000", "HSE06": "0.007 0.048 0.000"}, "isotropic_coupling_MHz": {"r²SCAN": -57.6, "LAK": -56.8, "HSE06": -64.1}, "principal_values_MHz": {"r²SCAN": [-47.8, -48.5, -76.4], "LAK": [-47.9, -48.1, -74.4], "HSE06": [-53.4, -54.4, -84.5]}}, {"nucleus": "⁶⁷Zn of atom 51", "neighbours": "O at 1.84, 1.91 and 2.01 Å; nearest metal Zn at 2.90 Å", "from_the_defect_Å": 1.96, "in_the_perfect_film": "O at 1.89, 1.91, 1.96 and 2.04 Å; nearest metal Zn at 3.03 Å", "moved_from_there_Å": 0.11, "spin_in_s,_p_and_d": {"r²SCAN": "0.006 0.018 0.017", "LAK": "0.004 0.018 0.018", "HSE06": "0.007 0.019 0.014"}, "isotropic_coupling_MHz": {"r²SCAN": 23.5, "LAK": 15.9, "HSE06": 27.3}, "principal_values_MHz": {"r²SCAN": [16.2, 21.3, 33.2], "LAK": [7.7, 13.0, 26.8], "HSE06": [20.3, 24.6, 37.1]}}, {"nucleus": "¹¹⁵In of atom 5", "neighbours": "O at 2.03, 2.09, 2.13 and 2.19 Å; nearest metal In at 3.05 Å", "from_the_defect_Å": 2.3, "in_the_perfect_film": "O at 2.07, 2.11, 2.15, 2.21 and 2.25 Å; nearest metal Zn at 2.95 Å", "moved_from_there_Å": 0.13, "spin_in_s,_p_and_d": {"r²SCAN": "0.015 0.007 0.004", "LAK": "0.013 0.006 0.004", "HSE06": "0.017 0.008 0.004"}, "isotropic_coupling_MHz": {"r²SCAN": 489, "LAK": 390, "HSE06": 493}, "principal_values_MHz": {"r²SCAN": [475, 480, 512], "LAK": [375, 380, 415], "HSE06": [477, 482, 520]}}, {"nucleus": "¹¹⁵In of atom 17", "neighbours": "O at 2.07, 2.13, 2.14, 2.18 and 2.21 Å; nearest metal In at 3.05 Å", "from_the_defect_Å": 4.52, "in_the_perfect_film": "O at 2.09, 2.11, 2.18, 2.19 and 2.21 Å; nearest metal In at 3.05 Å", "moved_from_there_Å": 0.05, "spin_in_s,_p_and_d": {"r²SCAN": "0.004 0.001 0.000", "LAK": "0.003 0.001 0.000", "HSE06": "0.004 0.002 0.000"}, "isotropic_coupling_MHz": {"r²SCAN": 117, "LAK": 88, "HSE06": 109}, "principal_values_MHz": {"r²SCAN": [115, 115, 120], "LAK": [86, 86, 92], "HSE06": [106, 107, 113]}}, {"nucleus": "¹¹⁵In of atom 3", "neighbours": "O at 2.11, 2.14, 2.21, 2.24, 2.31 and 2.40 Å; nearest metal Zn at 2.90 Å", "from_the_defect_Å": 3.91, "in_the_perfect_film": "O at 2.13, 2.16, 2.18, 2.27, 2.28 and 2.28 Å; nearest metal Zn at 2.96 Å", "moved_from_there_Å": 0.17, "spin_in_s,_p_and_d": {"r²SCAN": "0.004 0.000 0.000", "LAK": "0.003 0.000 0.000", "HSE06": "0.004 0.000 0.000"}, "isotropic_coupling_MHz": {"r²SCAN": 110, "LAK": 86, "HSE06": 101}, "principal_values_MHz": {"r²SCAN": [109, 109, 112], "LAK": [84, 85, 88], "HSE06": [100, 100, 104]}}], "ESR_pattern's_standard_deviation_mT": {"whole": {"r²SCAN": 240.9, "LAK": 235.8, "HSE06": 268.5}, "without_the_nucleus_that_adds_most": {"r²SCAN": 54.5, "LAK": 43.4, "HSE06": 54.2}}, "run_times": ["r²SCAN single point with spin, and hyperfine couplings, in VASP (161 atoms): 2,158 s on 16 vCPUs (AMD EPYC).", "LAK single point with spin, and hyperfine couplings, in VASP (161 atoms): 1,210 s on 16 vCPUs (Intel Xeon).", "HSE06 single point with spin, and hyperfine couplings, in VASP (161 atoms): 4,745 s on 32 vCPUs (Intel Xeon)."]}